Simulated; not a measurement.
{"formula": "SnNbO4", "space_group": "Cm", "property": "large polarons", "method": {"name": "r²SCAN, by Fröhlich's model and Feynman's solution of it, from the band masses, the Born charges and the vibrations at Γ", "program": "dft", "known_error": "In our tests on six simple semiconductors and halides, the electrons' coupling lay within 20% of the value that follows from measurements in five (listed by Devreese, arXiv:cond-mat/0004497) and was half of it in CuCl (whose measured phonon we took from memory), and holes, edges of d or f bands and compounds of Pb, Bi or Po weren't tested."}, "notes": ["Spin–orbit coupling is left out. Where an edge is made of the levels of Sn, other than s levels, it can change that carrier's mass severalfold, and the other values change with the mass.", "Masses are in electron masses, at the polar phonons' energy from each band edge, and α is the Fröhlich coupling. The model leaves out short-range forces, which can trap a carrier whatever its α.", "Here k is in the reciprocal vectors of the cell that is given.", "The remaining notes are on the crystal's structure and ground state.", "The gap in r²SCAN is typically 20 to 30% too narrow, by our tests."], "caution": "Some of these results are doubtful; see the notes after them.", "values": {"electron_frohlich_coupling": 3.18, "electron_polaron_binding_meV": 235, "electron_polaron_mass_m_e": null, "hole_frohlich_coupling": 3.4, "hole_polaron_binding_meV": 254, "hole_polaron_mass_m_e": 5.7, "mean_longitudinal_polar_phonon_meV": 72}, "structure": {"cell": {"a": 13.219, "b": 3.832, "c": 6.277, "beta": 92.77}, "sites": [["Sn", "2a", 0, 0, 0], ["Sn", "2a", 0.4258, 0, 0.5137], ["Nb", "2a", 0.1408, 0, 0.5001], ["Nb", "2a", 0.2807, 0, 0.9718], ["O", "2a", 0.1363, 0, 0.8231], ["O", "2a", 0.1887, 0, 0.2219], ["O", "2a", 0.2797, 0, 0.6095], ["O", "2a", 0.3797, 0, 0.2095], ["O", "2a", 0.4414, 0, 0.8373], ["O", "2a", 0.5977, 0, 0.4812], ["O", "2a", 0.7957, 0, 0.9326], ["O", "2a", 0.9764, 0, 0.5171]], "relaxed_in": "r²SCAN", "starting_structure": "a calculated one from the Alexandria database"}, "ground_state": {"method": "r²SCAN", "program": "dft", "energy_above_hull_meV_per_atom": 103, "magnetic_order": "none"}, "notes_on_the_results": {"notes": ["ε∞ is 5.77 and ε₀ is 45.0, and 1/ε∞ − 1/ε₀, as a mean over directions, is 0.150. The longitudinal polar modes that screen most lie between 43 and 105 meV.", "Electrons, at the zone-boundary point k = (0, 0, 0.5): the conductivity mass is 2.0, and α uses ⟨√m⟩² = 2.2. Summed over the polar modes, α is 3.18, and with a mean phonon of 71 meV the length √(ħ/2mω) is 4.9 Å. The polaron is bound by 235 meV, and its mass is 5.2. With the band's anisotropy, the coupling adds to the polaron's mass, to first order, as α = 4.16 would in a round band. By direction and band, the masses run from about 1.1 to 17 or more, so one mass stands for them only roughly. So heavy a carrier, with so short a length, may really be a small polaron, which this model doesn't describe. Many carriers would lie further from the edge than the band was followed, so the conductivity mass and the polaron's mass are rough. The band is no ellipsoid, and by a rough estimate its warping could change the polaron's mass by over a fifth. So the polaron's mass counts as no value.", "Holes, at a point near k = (1, 0.45, −0.01): the conductivity mass is 2.5, and α uses ⟨√m⟩² = 2.6. Summed over the polar modes, α is 3.40, and with a mean phonon of 71 meV the length √(ħ/2mω) is 4.6 Å. The polaron is bound by 254 meV, and its mass is 5.7. By direction and band, the masses run from about 1.6 to 5.6 or more, so one mass stands for them only roughly. So heavy a carrier, with so short a length, may really be a small polaron, which this model doesn't describe.", "Each band within 0.12 eV of an edge is calculated out to 0.4 Å⁻¹ from it, and interpolated smoothly between the calculated directions. The conductivity mass is from the carriers' mean squared speed in those bands, by Boltzmann's weights. Their kT is set to two fifths of the phonons' energy, so that a parabolic band's current would be carried at that energy.", "For the coupling and the range of masses, a band is taken as a parabola in each direction, which understates α and the polaron's mass where it flattens further out. Where it doesn't reach the phonons' energy, the parabola is fitted where it comes nearest to that, and is rough. In the coupling, a split-off band counts by its Boltzmann factor at 300 K, or is left out if it's over 0.04 eV away and flat in some direction. A polaron's mass is the conductivity mass times the factor that Feynman's whole solution gives for the ellipsoid that best fits its band.", "With so narrow a calculated gap, ε∞ and a light band's mass can be far off, and the polarons' values with them."]}, "run_times": {"this_property": ["r²SCAN DFPT Γ-point phonons, permittivity and Born charges with their ground state (12 atoms, 120 k-points, further k-points of its own for the field's response): 4.9 min on 4 vCPUs (Intel Xeon Platinum 8375C).", "r²SCAN single point with band energies, 2 runs (12 atoms, 60 k-points): 9 s (bands at 105 k-points) and 15 s (bands at 393 k-points) on 16 vCPUs (AMD EPYC).", "r²SCAN single point with band energies, 2 runs (12 atoms, 60 k-points): 11 s (bands at 1 k-point) and 69 s (bands at 169 k-points) on 4 vCPUs.", "Together these used 31 vCPU-minutes."]}}